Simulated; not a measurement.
{"formula": "Cu2ZnSnS4", "space_group": "I-42m", "property": "Seebeck coefficient against doping and temperature", "of": {"carriers": "electrons"}, "method": {"name": "Boltzmann equation at a constant relaxation time, on r²SCAN's bands with spin–orbit coupling", "program": "The DFT code and BoltzTraP2 26.3.1", "known_error": "In our tests on 18 doped crystals with gaps under 1 eV in r²SCAN, it missed 76 measured coefficients by 24 μV/K in the median, and nine in ten by under 100."}, "notes": ["BoltzTraP2 interpolated the bands from 208 k-points that symmetry leaves distinct, and misses further points near the edges by about 2 meV.", "The undoped values hang on the gap, and the coefficient above all on the assumption that electrons and holes have the same relaxation time. At 300 K they hold only for a perfect crystal, since a real one's defects can outnumber so few carriers.", "Each mass is that of one parabolic band with as many electrons and the same conductivity or Seebeck coefficient. Those are of the electrons alone, and count the undoped crystal's own among them.", "The values without an axis are for grains of all orientations side by side.", "While one sign of carrier conducts, the coefficient depends on how the relaxation time changes with energy, and not on its length. The second set of values has scattering in proportion to the density of states, which in doped crystals missed measurements by more, nearly always falling short, and sometimes had the wrong sign.", "Doping only moves the Fermi level in the static crystal's bands, which is crude at 10²¹ per cm³. Phonon drag and polarons are left out, and whether the crystal can be so doped or so heated isn't calculated.", "The remaining notes are on the crystal's structure and ground state.", "The ground state's two gaps alone don't show whether spin–orbit coupling has inverted the bands.", "r²SCAN puts Cu's and Ag's filled d levels too high, so such a compound's gap is typically 0.6 to 1.1 eV too narrow, and can close."], "caution": "Some of these results are doubtful; see the notes after them.", "values": {"net_doping_per_cm3": [1e+18, 1e+19, 1e+20, 1e+21], "seebeck_coefficient_microvolt_per_K": {"300 K": [-222, -83, -45, null], "600 K": [-228, -158, -92, null], "900 K": [-127, -179, -139, null]}, "seebeck_coefficient_with_scattering_by_density_of_states_microvolt_per_K": {"300 K": [-159, -32, 32, null], "600 K": [-210, -80, 22, null], "900 K": [-155, -112, 1, null]}, "seebeck_coefficient_by_axis_microvolt_per_K": {"a": {"300 K": [-222, -83, -47, null], "600 K": [-226, -158, -98, null], "900 K": [-129, -183, -148, null]}, "c": {"300 K": [-224, -84, -39, null], "600 K": [-232, -157, -79, null], "900 K": [-124, -171, -115, null]}}, "conductivity_over_relaxation_time_1e18_per_ohm_m_s": {"300 K": [0.2, 1.6, 8.6, null], "600 K": [0.27, 1.4, 8.2, null], "900 K": [0.95, 1.5, 7.3, null]}, "conductivity_over_relaxation_time_by_axis_1e18_per_ohm_m_s": {"a": {"300 K": [0.21, 1.6, 8.9, null], "600 K": [0.28, 1.4, 8.6, null], "900 K": [0.99, 1.5, 7.8, null]}, "c": {"300 K": [0.19, 1.5, 8.0, null], "600 K": [0.25, 1.3, 7.3, null], "900 K": [0.88, 1.4, 6.3, null]}}, "undoped_seebeck_coefficient_microvolt_per_K": {"300 K": -388, "600 K": -176, "900 K": -114}, "undoped_seebeck_coefficient_with_scattering_by_density_of_states_microvolt_per_K": {"300 K": -522, "600 K": -247, "900 K": -160}, "undoped_seebeck_coefficient_by_axis_microvolt_per_K": {"a": {"300 K": -378, "600 K": -172, "900 K": -115}, "c": {"300 K": -412, "600 K": -183, "900 K": -112}}, "undoped_conductivity_over_relaxation_time_1e18_per_ohm_m_s": {"300 K": 0.0029, "600 K": 0.19, "900 K": 0.91}, "undoped_conductivity_over_relaxation_time_by_axis_1e18_per_ohm_m_s": {"a": {"300 K": 0.003, "600 K": 0.19, "900 K": 0.95}, "c": {"300 K": 0.0026, "600 K": 0.17, "900 K": 0.84}}, "undoped_carriers_of_each_sign_per_cm3": {"300 K": 1.2e+16, "600 K": 9.7e+17, "900 K": 6.4e+18}, "fermi_level_above_the_conduction_band_bottom_eV": {"300 K": [0.01, 0.12, 0.36, null], "600 K": [-0.04, 0.09, 0.33, null], "900 K": [-0.01, 0.05, 0.28, null]}, "conductivity_mass_in_electron_masses": {"300 K": [0.14, 0.18, 0.33, null], "600 K": [0.18, 0.2, 0.35, null], "900 K": [0.24, 0.26, 0.39, null]}, "seebeck_mass_in_electron_masses": {"300 K": [0.12, 0.13, 0.32, null], "600 K": [0.14, 0.15, 0.35, null], "900 K": [0.2, 0.21, 0.39, null]}, "highest_power_factor_over_relaxation_time_1e10_W_per_m_K2_s": {"300 K": 3.9, "600 K": 13, "900 K": 23}, "doping_at_that_power_factor_per_cm3": {"300 K": 3e+20, "600 K": 4e+20, "900 K": 5e+20}, "seebeck_coefficient_at_that_power_factor_microvolt_per_K": {"300 K": -44, "600 K": -75, "900 K": -99}, "with_a_coefficient_of_at_least_100_microvolt_per_K": {"highest_power_factor_over_relaxation_time_1e10_W_per_m_K2_s": {"300 K": 1.2, "600 K": 4.4, "900 K": 23}, "doping_at_that_power_factor_per_cm3": {"300 K": 4e+18, "600 K": 4e+19, "900 K": 5e+20}, "seebeck_coefficient_at_that_power_factor_microvolt_per_K": {"300 K": -133, "600 K": -100, "900 K": -101}}, "gap_of_these_bands_eV": 0.32}, "structure": {"cell": {"a": 5.404, "c": 10.855}, "sites": [["Cu", "4d", 0, 0.5, 0.25], ["Zn", "2a", 0, 0, 0], ["Sn", "2b", 0, 0, 0.5], ["S", "8i", 0.2424, 0.2424, 0.1328]], "relaxed_in": "r²SCAN", "starting_structure": "a calculated one from the Materials Project"}, "ground_state": {"method": "r²SCAN", "program": "dft", "energy_above_hull_meV_per_atom": 5, "magnetic_order": "none"}, "notes_on_the_results": {"notes": ["The undoped crystal's own electrons and holes change the coefficient by 10 μV/K or more up to 10¹⁸ per cm³ at 600 K and up to 10¹⁹ at 900 K, and the second set's often at heavier doping and lower temperature too. Those values hang on the gap, and on giving electrons and holes the same relaxation time. r²SCAN usually makes a gap too narrow. HSE06 gives these bands a gap of 1.16 eV.", "The bands have a gap of 0.32 eV, against a gap of 0.33 eV without spin–orbit coupling.", "Within 0.3 eV of their bottom, the conduction bands have minima at Γ (one valley).", "A null Seebeck coefficient at one doping is where the Fermi level would lie over 0.5 eV beyond the gap, which wasn't calculated.", "The highest power factor is sought among the dopings of 10¹⁷ to 10²¹ per cm³ that give the coefficient the carriers' own sign, and leave the Fermi level within 0.5 eV of the gap. At 600 and 900 K it is still rising at one of those limits. At 300, 600 and 900 K its coefficient is under 100 μV/K in size, so the carriers' own conduction of heat would leave a poor thermoelectric."]}, "run_times": {"this_property": ["r²SCAN+SOC single point with band energies, 4 runs (8 atoms, 147 k-points): from 8 s (bands at 12 k-points) to 18 s (bands at 91 k-points) on 16 vCPUs (AMD EPYC), summing to 54 s.", "BoltzTraP2, band interpolation and Boltzmann transport (8 atoms, 12 bands, 208 irreducible k-points): 10 s on 4 vCPUs (AMD EPYC).", "BoltzTraP2, band interpolation and search for valleys (8 atoms, 12 bands, 208 irreducible k-points): 11 s on 4 vCPUs (AMD EPYC).", "Together these used 16 vCPU-minutes."]}}